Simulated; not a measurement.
{"formula": "Zr5Ge3Si", "space_group": "P6_3/mcm", "property": "relaxed structure and formation energy", "method": {"name": "r²SCAN", "program": "dft", "known_error": "On alloys and other crystals with few anions or none in our tests, it missed measured formation enthalpies by 0.05 eV per atom and volumes by 1.5% on average. Its competing phases and elements may have used any of our builds. Put on one zero, their energies agreed within 0.13 meV per atom in nine of ten, but about one magnetic run in fifty ended in another state."}, "notes": ["A learned potential took the relaxation's first steps, and DFT finished it. No distortion of lower symmetry was looked for, except any that an order of spins or orbitals brings, so the crystal may be unstable against one.", "The hull is built from a list of measured and predicted phases of these elements, in the same method. Most of those were relaxed by a learned potential and then loosely by DFT, which in a few left the potential's cell as it was.", "In our tests the cohesive energies of 22 transition metals missed by 0.4 eV per atom on average, and a compound carries its elements' errors in proportion.", "The states at the Fermi level are averaged over about 0.1 eV.", "A label such as Zr1 counts that element's sites, in the structure's order.", "The formation energy is relative to ω-Zr (lower in r²SCAN than its usual form), diamond Ge and diamond Si.", "Our list of phases has no other structure of this formula, so none was compared."], "structure": {"cell": {"a": 8.303, "c": 5.692}, "sites": [["Zr", "4d", "1/3", "2/3", 0], ["Zr", "6g", 0.2677, 0, 0.25], ["Ge", "6g", 0.6079, 0, 0.25], ["Si", "2b", 0, 0, 0]], "relaxed_in": "r²SCAN", "before_relaxation": {"source": "a guess, made by putting other elements into another crystal's structure, and relaxing or resizing it with learned potentials", "space_group": "P6_3/mcm", "cell": {"a": 8.336, "c": 5.678}, "sites": [["Zr", "4d", "1/3", "2/3", 0], ["Zr", "6g", 0.2663, 0, 0.25], ["Ge", "6g", 0.6059, 0, 0.25], ["Si", "2b", 0, 0, 0]]}}, "values": {"formation_energy_eV_per_atom": -0.888, "energy_above_hull_meV_per_atom": 41, "cohesive_energy_eV_per_atom": 5.86, "band_gap_eV": 0.0, "states_at_fermi_level_per_eV_per_atom": 0.44, "unenhanced_sommerfeld_coefficient_mJ_per_K2_per_mol_of_atoms": 1.04, "density_g_per_cm3": 6.86, "volume_Å3_per_atom": 18.88, "magnetic_order": "none", "dimensions_of_bonding": 3, "is_polar": false, "nearest_neighbours_Å": {"Zr–Si": 2.64, "Zr–Ge": 2.82, "Zr–Zr": 2.85}, "neighbours": {"Zr1": "8 Zr (2 at 2.85 and 6 at 3.39 Å) and 6 Ge at 2.93 Å", "Zr2": "2 Si at 2.64 Å, 5 Ge (1 at 2.82, 2 at 2.88 and 2 at 3.03 Å) and 8 Zr (4 at 3.39 and 4 at 3.61 Å)", "Ge": "9 Zr at 2.82 to 3.03 Å", "Si": "6 Zr at 2.64 Å and 2 Si at 2.85 Å"}, "shortest_distances_of_other_pairs_Å": {"Ge–Ge": 3.36, "Ge–Si": 3.55}, "lowest_mixture_of_other_formulas": [{"formula": "Zr5Ge4", "space_group": "P4_12_12", "share_of_atoms": 0.75, "formation_energy_eV_per_atom": -0.921, "structure_is_from": "the Materials Project"}, {"formula": "Zr3Si2", "space_group": "P4/mbm", "share_of_atoms": 0.139, "formation_energy_eV_per_atom": -0.928, "structure_is_from": "the Materials Project"}, {"formula": "ZrSi", "space_group": "Cmcm", "share_of_atoms": 0.111, "formation_energy_eV_per_atom": -0.98, "structure_is_from": "the Materials Project"}], "energy_above_that_mixture_meV_per_atom": 41}, "notes_on_the_results": {"notes": ["The relaxed crystal is itself among the listed phases, one built by analogy with a form of Zr₅Sn₃Si.", "No lower state came from starting with parallel or opposed spins. The relaxation ended with a net 0.16 μB in its cell of 18 atoms, which counts as only a trace, so the final run had no spin."]}, "run_times": {"relaxation_and_ground_state": ["The learned potential PET-MAD, first guess at the structure, which DFT may not use (18 atoms): 10 s on 4 vCPUs (Intel Xeon).", "r²SCAN single point, 4 runs (18 atoms): from 20 s (150 k-points, light settings) to 57 s (324 k-points) on 4 vCPUs (Intel Xeon), summing to 2.4 min.", "r²SCAN single point, 8 runs (spin-polarised, light settings): from 5 s (18 atoms, 150 k-points) to 68 s (36 atoms, 75 k-points) on 16 vCPUs, summing to 3.2 min.", "r²SCAN relaxation, 2 runs (18 atoms, 175 k-points, spin-polarised, 5 steps): 24 to 25 s each on 16 vCPUs (Intel Xeon).", "r²SCAN single point with band energies (18 atoms, 175 k-points, bands at 78 k-points): 27 s on 16 vCPUs (Intel Xeon).", "Together these used 82 vCPU-minutes."]}}